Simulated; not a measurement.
{"formula": "LaCuO2", "space_group": "P6_3/mmc", "property": "quasiparticle band gap", "method": {"name": "G₀W₀ from r²SCAN with the DFT code's correction for the incomplete basis and the self-energy's off-diagonal terms, without phonons or spin–orbit coupling, but for the values that name the coupling", "program": "The DFT code, with the basis correction and the off-diagonal terms from", "known_error": "In our tests on 40 compounds of Cu, G₀W₀ from r²SCAN with the basis correction and the self-energy's diagonal alone missed 26 measured band gaps by 0.3 eV on average (by 14% in the median) and by 0.8 at worst, and was too wide in 6 and too narrow in 20. It lay from 0.19 eV below to 0.78 eV above the 14 measured optical gaps, which excitons can lower, and differed from them by 7% in the median. Spin–orbit coupling was included in those tests."}, "notes": ["For the gap with spin–orbit coupling, each band edge is moved as the coupling moves it in r²SCAN.", "Excitons absorb light below this gap: by some tens of meV in a covalent semiconductor, by up to several tenths of an eV in an oxide, and by 1 to 4 eV where molecular ions or separate groups, such as NO₂⁻ or VO₄³⁻, hold them.", "Coordinates of k are in the reciprocal axes of the conventional cell.", "The remaining notes are on the crystal's structure and ground state.", "r²SCAN binds monovalent Cu in oxides too weakly against divalent Cu and the metal, by about 0.1 eV for each Cu atom in our test against measurement. So it makes Cu₂O unstable against CuO and Cu, though the real one is stable."], "caution": "Some of these results are doubtful; see the notes after them.", "values": {"band_gap_eV": 4.21, "gap_type": "indirect, but nearly direct", "valence_top_at": "K", "conduction_bottom_at": "M", "least_direct_gap_eV": 4.26, "least_direct_gap_at": "M", "numerical_error_eV": 0.36, "quasiparticle_weight_at_valence_top": 0.68, "quasiparticle_weight_at_conduction_bottom": 0.8, "gap_between_the_same_states_in_r²SCAN_eV": 2.75, "gap_between_the_same_states_with_bare_exchange_eV": null, "band_gap_with_spin_orbit_eV": 4.15, "least_direct_gap_with_spin_orbit_eV": 4.23}, "structure": {"cell": {"a": 3.851, "c": 11.267}, "sites": [["La", "2a", 0, 0, 0], ["Cu", "2c", "1/3", "2/3", 0.25], ["O", "4f", "1/3", "2/3", 0.0907]], "relaxed_in": "r²SCAN", "starting_structure": "a calculated one from the Open Quantum Materials Database"}, "ground_state": {"method": "r²SCAN", "program": "dft", "energy_above_hull_meV_per_atom": 19, "band_gap_eV": 2.75, "magnetic_order": "none"}, "notes_on_the_results": {"notes": ["Other k-points, in another valley or along a flat band, lie so near an edge in energy that whether the gap is direct is too close to tell. Taken at face value, the valence band is 0.02 eV lower at H than at K, and the conduction band is 0.06 eV higher at a point near k = (0.4, 0.2, 0) than at M.", "In r²SCAN the valence-band top is at Γ, where G₀W₀'s band is too near its own top to tell which is higher.", "On 50 k-points, with the screening and the empty bands cut off at 100 eV, G₀W₀'s gap is an unconverged 3.38 eV between the two states that form the edges with the basis correction, but before the bands mix. Extrapolating the mesh, from 32 and 50 points, changes that by +0.02 eV. The DFT code's own correction for the incomplete basis, taken from two further runs on that finer mesh, one without it and one with it and with the program's own choice of bands and screening cutoff, changes it by +0.85 eV. The self-energy's off-diagonal terms, which let the bands mix, are from one more run on that mesh, with more bands, and change the gap by −0.04 eV. An edge lies between the mesh's points, where the correction is interpolated. The numerical error is about ±0.36 eV, mostly from the basis. The basis's share of that error isn't measured for this crystal, but is taken as 40% of the correction, and at least 0.25 eV. That of the mixing is taken as 1% of the gap.", "An edge lies at a k-point that only the coarser mesh has, so the gap with bare exchange isn't given.", "r²SCAN can mix the empty f levels of La with the d levels, which the off-diagonal terms can undo.", "The weights Z, the gaps between the same states and any remark on the bands' order are for the states before they mix.", "The compact d and f levels of Cu and La converge very slowly with the basis in GW, so where they form a band edge, the gap rests on the DFT code's correction for that basis, and may be off by a few tenths of an eV.", "The quasiparticle equation is linearised, but for the off-diagonal terms' effect, which is the difference between its roots with and without them. The weights Z are from the runs without the basis correction.", "The DFT code gives the quasiparticle levels and their correction for the basis, and our own scripts extrapolate them in k-points and interpolate them onto a denser mesh of k-points."]}, "run_times": {"this_property": ["G₀W₀@r²SCAN quasiparticle energies with their ground state, 2 runs (8 atoms, 371 bands, 100 eV screening cutoff): 38 s (32 k-points) and 90 s (50 k-points) on 4 vCPUs (Intel Xeon).", "r²SCAN single point with band energies, 2 runs (8 atoms, 72 k-points): 7 s (bands at 2 k-points) and 13 s (bands at 12 k-points) on 4 vCPUs (Intel Xeon).", "G₀W₀@r²SCAN quasiparticle energies without the basis correction, with their ground state (8 atoms, 50 k-points, 371 bands, 100 eV screening cutoff): 35 s on 4 vCPUs (Intel Xeon).", "G₀W₀@r²SCAN quasiparticle energies with the basis correction, with their ground state (8 atoms, 50 k-points, 268 bands, 101 eV screening cutoff): 35 s on 4 vCPUs (Intel Xeon).", "G₀W₀@r²SCAN quasiparticle energies with the basis correction and off-diagonal terms, with their ground state (8 atoms, 50 k-points, 327 bands, 101 eV screening cutoff): 1.8 min on 4 vCPUs (Intel Xeon).", "r²SCAN+SOC single point with band energies (8 atoms, 72 k-points, with a search for the band edges over many further k-points): 8 s on 16 vCPUs (Intel Xeon).", "Together these used 24 vCPU-minutes."]}}